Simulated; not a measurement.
{"formula": "Sc2Cu5Al5", "space_group": "Pmmm", "property": "Bader charges", "method": {"name": "r²SCAN, with Bader's analysis of the density", "program": "our DFT code", "known_error": "In our tests on over 100 crystals, our DFT code's and VASP's mean charges of an element differed by 0.01 e in the median, and by about 0.3 e at most, in perchlorates, where our DFT code's match a calculation with all the electrons."}, "notes": ["Sites are numbered by element in the order of the structure's list, and are given only where an element's atoms differ by 0.05 e or more.", "A Bader charge is not an oxidation state: in a salt it's usually smaller, and in an alloy it also counts how the atoms share the space.", "Our own script averages the atoms' charges, and gives any maximum of the density on a bond between two like atoms of a non-metal or metalloid to those atoms.", "Electrons between the atoms, as in an electride, count as an atom's unless the density has a maximum there."], "values": {"mean_charges_e": {"Sc": 1.59, "Cu": -1.61, "Al": 0.97}, "charges_of_unlike_sites_e": {"Cu1": -1.53, "Cu2": -1.3, "Cu3": -1.96, "Al1": 0.72, "Al2": 1.04}, "mean_basin_volumes_Å3": {"Sc": 12.2, "Cu": 19.7, "Al": 11.8}}, "structure": {"cell": {"a": 4.03, "b": 5.162, "c": 8.738}, "sites": [["Sc", "1a", 0, 0, 0], ["Sc", "1g", 0, 0.5, 0.5], ["Cu", "1d", 0.5, 0, 0.5], ["Cu", "2q", 0, 0, 0.3369], ["Cu", "2r", 0, 0.5, 0.1679], ["Al", "1f", 0.5, 0.5, 0], ["Al", "4v", 0.5, 0.2501, 0.2625]], "relaxed_in": "r²SCAN", "starting_structure": "a calculated one from the Alexandria database"}, "ground_state": {"method": "r²SCAN", "program": "our DFT code", "energy_above_hull_meV_per_atom": 24, "magnetic_order": "none"}, "run_times": {"this_property": ["Our DFT code, r²SCAN single point with Bader charges (12 atoms, 480 k-points): 81 s on 4 vCPUs (Intel Xeon)."]}}